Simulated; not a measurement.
{"material": "amorphous SiO₂/largely crystalline HfO₂ with an oxide layer of 75% Ra and 25% Ta", "family": "dipole layers between amorphous silica and largely crystalline hafnia", "design": {"dopant": "Ra", "codopant": "Ta", "share": 25}, "added_cations_1e14_per_cm2": {"Ra": 5.44, "Ta": 1.81}, "method": "Learned potentials made this structure. NEP89 quenched the two films, and PET-MAD relaxed them, and then, with every mass set to 25 u, melted the middle of the stack at 5000 K, held it at 3200 K for 4.5 ps, cooled it to 1400 K in 9 ps and then to 100 K, and relaxed it. r²SCAN at 500 eV (PAW, Γ point, dipole correction) then relaxed it for up to 12 steps, towards 0.12 eV/Å. Atoms tagged 0 stayed where the potentials put them, and those tagged 2 moved as one body. The undoped stacks' and crystalline oxides' values were calculated beforehand in the DFT code, with the same PAW files. A threshold shift is the vacuum step of a blank, which is the same stack with a layer of HfO₂, less this stack's.", "check_against_measurements": "This method missed its check: for six elements, differences between mean shifts were 0.32 V off, where 0.25 was allowed and predicting no change gives 0.44. That supports a large change's direction, and not its size. The other quantities are unchecked. No measured shift was compared for Ra.", "limits": "There is no silicon channel, gate metal or fixed charge, and the layer was put at the interface by hand. The potentials have no explicit long-range electrostatics. PET-MAD's energies favour large dipoles more than r²SCAN's do, so it probably exaggerates differences between layers. The slab's free faces can set its gap. The melt's height is fixed by an assumed volume for each oxide, which the added thickness mostly repeats.", "note": "This is one small glass. Its step scatters from glass to glass by 0.6 to 1.2 V, depending on the layer, so only the mean of many is a prediction. A state's shares are as the DFT code divides it among the atoms, and another division would give other shares.", "zero_of_the_shifts": "The blank only adds HfO₂ to HfO₂, which should shift nothing, yet its vacuum step lies 0.26 ± 0.05 V from that of the stack with no layer, for an unknown cause. So the zero of these shifts is unsure by about that much, and those from the blank were mostly more negative than the measured ones.", "threshold_shift_of_all_cells_V": {"mean": -0.951, "standard_error": 0.089, "cells": 128, "mean_from_the_stack_with_no_layer": -0.686}, "r2SCAN": {"vacuum_step_hafnia_less_silica_eV": -0.278, "slab_gap_eV": 3.282, "highest_filled_state_shares": {"O": 0.92, "Si": 0.0, "Hf": 0.04, "Ra": 0.04, "Ta": 0.0}, "lowest_empty_state_shares": {"O": 0.66, "Si": 0.28, "Hf": 0.0, "Ra": 0.05, "Ta": 0.0}, "threshold_shift_V": -1.725, "largest_force_left_eV_per_angstrom": 0.107, "dopants": {"Ra": {"effective_coordination_number": 5.85, "oxygen_bond_angstrom": 2.754, "share_of_its_oxygens_on_Si": 0.44, "share_of_its_oxygens_on_Hf": 0.44}, "Ta": {"effective_coordination_number": 4.37, "oxygen_bond_angstrom": 1.899, "share_of_its_oxygens_on_Si": 0.3, "share_of_its_oxygens_on_Hf": 0.2}}, "Si_O_Si_bridges": 43, "oxygens_on_one_Si": 10, "O_O_bonds": 0}, "structure_from_the_learned_potentials": {"cell_angstrom": [10.5, 10.5, 31.0], "elements": "O O Si O Si Si Si O O O O Si O O O O O O O Si O Si O Si O Si Si O O Si O Si O O O O O Si O O Si O Si Si O O Si O O O O Si Si O O O Si O Si O O O O O O O O Si O Si Si O Hf O O Hf O Hf O O Hf O Hf O O O O O Hf Hf O O Hf O O O O Hf O O Hf O O O O O O O Hf Hf O O O O Hf O Hf O Hf Hf O O Hf Hf Hf O O Hf O O Hf O Hf O O O O Hf O Hf O O O O O Ra O Ra O Ra Ta Ra O O O Ra Ra O O O Ta O O", "tags": "0111000110110110100101010110110110111100010001011111101100011000100111012211111112222121122112112121121111221221212222211222112122222111221121211111111111111111111", "positions_angstrom": [[1.367, 3.552, 9.365], [1.735, 4.713, 11.705], [8.717, 5.018, 10.425], [5.163, 5.783, 11.258], [2.68, 0.043, 7.57], [1.785, 3.06, 7.868], [7.221, 2.867, 6.253], [1.941, 0.702, 13.815], [0.083, 9.352, 13.163], [1.906, 1.447, 7.801], [9.099, 9.239, 11.267], [4.964, 9.275, 12.129], [5.672, 4.278, 8.957], [4.808, 10.442, 18.232], [1.759, 9.947, 11.509], [3.459, 10.0, 8.916], [3.286, 6.174, 13.206], [0.466, 3.497, 6.943], [2.461, 7.602, 8.895], [4.368, 6.761, 12.288], [6.526, 1.433, 5.852], [0.75, 10.203, 14.378], [8.234, 2.994, 7.606], [7.784, 10.055, 10.823], [9.153, 5.465, 6.876], [8.621, 4.788, 13.208], [0.819, 8.251, 16.635], [6.089, 9.77, 7.086], [7.863, 1.112, 11.256], [2.479, 0.618, 12.288], [8.081, 5.749, 9.194], [0.33, 9.058, 11.379], [2.185, 2.064, 11.605], [5.876, 3.805, 6.466], [5.156, 7.983, 13.133], [7.448, 10.017, 15.688], [8.048, 5.309, 14.569], [2.21, 3.471, 10.764], [10.291, 7.312, 8.189], [7.688, 7.738, 7.664], [4.943, 3.433, 7.777], [3.46, 5.249, 17.203], [8.811, 6.591, 7.996], [9.366, 3.856, 6.723], [3.839, 0.305, 6.422], [4.012, 8.244, 11.11], [5.399, 0.698, 6.818], [3.779, 3.664, 10.524], [10.244, 5.474, 10.404], [8.016, 5.506, 11.833], [4.09, 0.104, 12.406], [0.557, 5.851, 11.725], [7.74, 2.688, 11.493], [5.242, 8.067, 8.876], [8.62, 3.416, 10.35], [6.463, 9.555, 11.692], [3.756, 8.474, 9.447], [8.5, 3.417, 5.334], [6.584, 8.789, 8.253], [6.215, 3.28, 11.389], [0.779, 7.438, 11.666], [1.533, 9.385, 7.273], [3.312, 3.668, 7.566], [7.314, 9.8, 9.302], [1.481, 9.237, 15.472], [0.505, 9.265, 9.666], [5.182, 1.82, 8.009], [0.5, 2.01, 18.318], [10.209, 5.354, 13.07], [5.253, 4.285, 10.538], [1.046, 8.33, 8.452], [10.095, 0.599, 15.064], [8.454, 9.656, 24.132], [4.956, 0.591, 25.659], [9.719, 8.596, 16.678], [1.495, 10.085, 19.578], [8.541, 1.665, 21.668], [4.986, 5.384, 20.501], [6.664, 1.127, 20.1], [5.087, 9.383, 21.804], [10.077, 2.998, 21.442], [10.201, 5.524, 23.85], [1.449, 4.405, 24.136], [3.204, 0.268, 23.847], [3.202, 5.515, 23.841], [8.418, 9.467, 21.986], [10.204, 0.273, 23.839], [1.586, 3.21, 18.362], [8.247, 5.436, 20.373], [6.704, 6.991, 25.232], [1.452, 0.59, 25.66], [3.728, 3.817, 19.798], [4.743, 0.203, 20.193], [1.449, 3.032, 25.61], [9.734, 4.165, 19.87], [7.006, 7.422, 16.95], [4.949, 3.033, 25.614], [8.262, 8.284, 18.105], [3.201, 2.989, 23.654], [10.101, 9.238, 19.913], [6.684, 2.627, 21.542], [8.451, 5.844, 25.666], [3.543, 6.59, 19.859], [1.45, 3.692, 21.871], [1.422, 9.44, 21.916], [10.47, 1.512, 19.89], [10.202, 8.246, 23.653], [6.703, 8.245, 23.649], [6.693, 8.036, 21.524], [10.203, 6.994, 25.238], [4.953, 5.842, 25.655], [5.348, 3.05, 17.574], [10.204, 2.997, 23.652], [8.437, 4.18, 22.052], [3.204, 6.988, 25.229], [3.203, 8.241, 23.645], [10.204, 1.74, 25.234], [6.705, 0.272, 23.842], [6.704, 1.738, 25.237], [3.261, 2.782, 21.486], [1.307, 6.917, 21.365], [8.454, 0.59, 25.66], [1.453, 9.655, 24.131], [3.203, 1.738, 25.238], [10.256, 8.139, 21.623], [4.916, 4.106, 22.059], [8.452, 8.285, 25.605], [3.158, 7.853, 21.515], [4.952, 8.283, 25.603], [8.455, 3.032, 25.608], [4.952, 4.4, 24.135], [6.704, 5.52, 23.844], [8.453, 4.407, 24.137], [2.839, 1.134, 20.347], [7.5, 2.119, 15.907], [8.544, 6.922, 21.672], [1.455, 8.284, 25.604], [4.954, 9.654, 24.131], [4.917, 1.63, 21.758], [8.46, 0.182, 20.24], [1.455, 5.843, 25.661], [7.196, 9.033, 19.78], [6.698, 2.993, 23.657], [6.693, 4.074, 20.092], [1.548, 8.536, 18.073], [8.241, 8.039, 14.317], [9.758, 2.321, 17.334], [5.063, 0.943, 15.914], [6.528, 6.589, 19.953], [4.419, 7.923, 17.591], [8.663, 0.788, 16.355], [1.872, 4.669, 14.86], [8.506, 0.024, 18.137], [3.072, 2.689, 16.128], [9.049, 6.606, 18.869], [7.626, 4.426, 17.031], [1.168, 5.786, 18.923], [3.26, 9.139, 19.973], [0.997, 6.699, 16.252], [8.405, 3.18, 12.916], [3.569, 3.502, 17.725], [4.956, 6.836, 21.951], [1.289, 0.652, 17.923]]}, "structure_after_r2SCAN": {"cell_angstrom": [10.5, 10.5, 31.0], "elements": "O O Si O Si Si Si O O O O Si O O O O O O O Si O Si O Si O Si Si O O Si O Si O O O O O Si O O Si O Si Si O O Si O O O O Si Si O O O Si O Si O O O O O O O O Si O Si Si O Hf O O Hf O Hf O O Hf O Hf O O O O O Hf Hf O O Hf O O O O Hf O O Hf O O O O O O O Hf Hf O O O O Hf O Hf O Hf Hf O O Hf Hf Hf O O Hf O O Hf O Hf O O O O Hf O Hf O O O O O Ra O Ra O Ra Ta Ra O O O Ra Ra O O O Ta O O", "tags": "0111000110110110100101010110110110111100010001011111101100011000100111012211111112222121122112112121121111221221212222211222112122222111221121211111111111111111111", "positions_angstrom": [[1.367, 3.552, 9.365], [1.705, 4.673, 11.724], [8.719, 5.038, 10.441], [5.187, 5.788, 11.248], [2.68, 0.043, 7.57], [1.785, 3.06, 7.868], [7.221, 2.867, 6.253], [1.941, 0.721, 13.774], [0.081, 9.405, 13.128], [1.906, 1.447, 7.801], [9.102, 9.221, 11.246], [4.987, 9.278, 12.118], [5.672, 4.278, 8.957], [4.712, 10.581, 18.234], [1.799, 9.913, 11.484], [3.459, 10.0, 8.916], [3.245, 6.221, 13.138], [0.466, 3.497, 6.943], [2.461, 7.602, 8.895], [4.383, 6.768, 12.272], [6.526, 1.433, 5.852], [0.726, 10.262, 14.36], [8.234, 2.994, 7.606], [7.805, 10.057, 10.826], [9.153, 5.465, 6.876], [8.596, 4.806, 13.213], [0.745, 8.346, 16.637], [6.089, 9.77, 7.086], [7.913, 1.121, 11.22], [2.494, 0.596, 12.268], [8.081, 5.749, 9.194], [0.34, 9.052, 11.406], [2.227, 2.023, 11.53], [5.876, 3.805, 6.466], [5.204, 7.973, 13.094], [7.439, 10.146, 15.583], [7.991, 5.323, 14.551], [2.211, 3.464, 10.774], [10.291, 7.312, 8.189], [7.688, 7.738, 7.664], [4.943, 3.433, 7.777], [3.46, 5.338, 17.164], [8.811, 6.591, 7.996], [9.366, 3.856, 6.723], [3.839, 0.305, 6.422], [4.034, 8.265, 11.087], [5.399, 0.698, 6.818], [3.771, 3.708, 10.508], [10.243, 5.495, 10.409], [8.002, 5.522, 11.826], [4.112, 0.098, 12.408], [0.554, 5.843, 11.749], [7.758, 2.692, 11.476], [5.242, 8.067, 8.876], [8.615, 3.437, 10.325], [6.474, 9.597, 11.686], [3.756, 8.474, 9.447], [8.5, 3.417, 5.334], [6.584, 8.789, 8.253], [6.213, 3.255, 11.362], [0.785, 7.43, 11.673], [1.533, 9.385, 7.273], [3.312, 3.668, 7.566], [7.314, 9.8, 9.302], [1.427, 9.287, 15.45], [0.505, 9.265, 9.666], [5.182, 1.82, 8.009], [0.423, 2.131, 18.299], [10.185, 5.353, 13.075], [5.257, 4.286, 10.545], [1.046, 8.33, 8.452], [10.077, 0.687, 15.0], [8.381, 9.773, 24.115], [4.883, 0.708, 25.642], [9.654, 8.719, 16.666], [1.426, 10.197, 19.539], [8.468, 1.799, 21.632], [4.919, 5.519, 20.505], [6.588, 1.255, 20.097], [5.029, 9.511, 21.804], [10.0, 3.13, 21.414], [10.128, 5.641, 23.834], [1.376, 4.522, 24.119], [3.131, 0.385, 23.83], [3.129, 5.632, 23.824], [8.345, 9.605, 21.973], [10.131, 0.39, 23.822], [1.53, 3.305, 18.326], [8.184, 5.58, 20.356], [6.63, 7.108, 25.216], [1.378, 0.707, 25.643], [3.656, 3.962, 19.789], [4.66, 0.329, 20.164], [1.376, 3.149, 25.593], [9.655, 4.29, 19.853], [6.937, 7.548, 16.92], [4.875, 3.15, 25.597], [8.172, 8.402, 18.081], [3.128, 3.106, 23.637], [10.037, 9.39, 19.903], [6.611, 2.754, 21.515], [8.377, 5.961, 25.649], [3.463, 6.706, 19.886], [1.374, 3.81, 21.863], [1.34, 9.577, 21.915], [10.397, 1.659, 19.87], [10.129, 8.364, 23.636], [6.629, 8.362, 23.632], [6.623, 8.17, 21.511], [10.13, 7.111, 25.221], [4.88, 5.959, 25.638], [5.293, 3.115, 17.614], [10.131, 3.114, 23.635], [8.365, 4.313, 22.038], [3.13, 7.106, 25.212], [3.13, 8.358, 23.628], [10.131, 1.857, 25.217], [6.631, 0.389, 23.825], [6.63, 1.855, 25.22], [3.181, 2.909, 21.453], [1.222, 7.056, 21.378], [8.381, 0.707, 25.643], [1.38, 9.772, 24.114], [3.13, 1.855, 25.221], [10.182, 8.281, 21.608], [4.837, 4.234, 22.047], [8.379, 8.402, 25.589], [3.079, 7.962, 21.501], [4.879, 8.4, 25.586], [8.382, 3.149, 25.591], [4.879, 4.518, 24.118], [6.63, 5.637, 23.827], [8.38, 4.524, 24.121], [2.753, 1.275, 20.307], [7.502, 2.233, 15.855], [8.482, 7.052, 21.672], [1.382, 8.401, 25.587], [4.881, 9.772, 24.114], [4.835, 1.768, 21.726], [8.38, 0.316, 20.203], [1.382, 5.96, 25.644], [7.123, 9.159, 19.767], [6.625, 3.11, 23.64], [6.632, 4.202, 20.071], [1.494, 8.648, 18.06], [8.19, 8.046, 14.375], [9.685, 2.457, 17.323], [5.062, 1.074, 15.879], [6.455, 6.721, 19.96], [4.274, 8.01, 17.628], [8.635, 0.888, 16.301], [1.859, 4.8, 14.907], [8.414, 0.156, 18.101], [3.047, 2.79, 16.103], [8.975, 6.749, 18.868], [7.547, 4.473, 17.11], [1.118, 5.877, 18.917], [3.196, 9.264, 19.984], [0.924, 6.8, 16.268], [8.404, 3.196, 12.891], [3.524, 3.593, 17.71], [4.889, 6.953, 21.965], [1.163, 0.75, 17.895]]}, "run_times": ["melt and quench of 2 cells with the learned potential PET-MAD, 64 runs (163 atoms): 2,093 to 5,482 s each on 4 vCPUs (AMD EPYC, Intel Xeon).", "r²SCAN relaxation, 128 runs (163 atoms): 359 to 2,235 s each on 16 vCPUs (AMD EPYC, Intel Xeon).", "HSE06 single point, 4 runs (163 atoms): 521 to 1,198 s each on 16 vCPUs (AMD EPYC, Intel Xeon)."]}